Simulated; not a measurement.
{"material": "amorphous AlInO₃ on GaN", "family": "amorphous insulators on GaN and silicon carbide", "design": {"channel": "GaN", "host": "Al", "guest": "In", "share": 0.5, "nitrogen": 0}, "what": "one periodic stack of amorphous AlInO₃ and GaN(0001), with two interfaces", "formula": "Al25Ga120In25H18N120O84", "method": "Quenched from the melt with the learned potential PET-MAD, and partly relaxed in r²SCAN with the channel's inner planes held. The barriers use this stack's line-up, HSE06 edges for the channel, and dielectric-dependent PBE0 edges for the vibrating glass. The channel is two mirrored halves, whose backs are capped with hydrogen and face each other across a gap.", "check_against_measurements": {"summary": "Barriers for holes were compared with 18 photoemission values from three groups, mostly of simple oxides on GaN. A change of insulator within one group's values was 0.63 eV off, against 1.03 eV for predicting no change, but among the metal oxides alone it was hardly better than predicting no change. Barriers for electrons failed the same check (1.6 eV off, no better than no change), and oxynitrides, the interface's own dipole and the other properties are unchecked.", "properties": {"barrier for holes": {"bar": "missed, with an error in a change of 0.63 eV, where 0.5 was allowed and predicting no change gives 1.03", "least_change_taken_as_resolved": "0.65 eV"}}, "failed": {"barrier for electrons": "an error in a change of 1.63 eV, against a bar of 0.50 and 1.60 for predicting no change"}}, "known_limit": "Against 12 measured cases on GaN and SiC, ten of this method's conduction edges were within about 0.8 eV, as often high as low. MgO's was about 3 eV too low, and that of an oxide of Al and Ti 1.5 eV too high. So a change in the barrier for electrons between insulators was no better than predicting none.", "caveats": ["By our own rule, a cell is partly crystallised if its cations' strongest Bragg peak is over half a perfect crystal's. Glassy ones have 0.15 to 0.4 of it, and some lie between.", "The hybrid's gaps of these glasses can miss those of real films by about 2 eV either way. Silica's is 9.9 eV against a measured 8.9 (Afanas'ev and Stesmans, 2000), and MgO's barriers on GaN are 2.3 eV for holes and 0.1 for electrons, against a measured 1.2 and 2.8 (Supardan and colleagues, 2019)."], "against_photoemission": "This very pair wasn't compared. In the check's Al₂O₃ on GaN, the insulator's conduction edge over the channel's valence edge is 0.13 eV above the median of 3 series of measurements (whose values span 0.8 eV), and the barrier for holes is within 0.1 eV of the median of 2 series of measurements (whose values span 0.8 eV). In the check's Al₀.₆₄Ti₀.₃₆O₁.₆₈ on GaN, the insulator's conduction edge over the channel's valence edge is 1.55 eV above one group's measured value, and the barrier for holes is 0.66 eV above one group's measured value. This design may miss by another amount.", "quench_ps": 13.8, "partly_crystallised": false, "strongest_bragg_peak_of_the_cations": 0.274, "barriers_ev": {"electrons": -0.346, "holes": 1.444}, "r2scan_gap_at_one_k_point_ev": 1.985, "largest_force_left_ev_angstrom": 0.089, "structure_from_learned_potential": {"lattice_angstrom": [[9.567, 5.524, 0.0], [-9.567, 5.524, 0.0], [0.0, 0.0, 46.744]], "sites_fractional": [["Ga", 0.0002, 0.4998, 0.5999], ["Ga", 0.1671, 0.8336, 0.5993], ["Ga", 0.9974, 0.001, 0.6008], ["Ga", 0.1617, 0.3372, 0.6027], ["Ga", 0.3341, 0.6673, 0.6015], ["Ga", 0.335, 0.1701, 0.6001], ["Ga", 0.5024, 0.5002, 0.6013], ["Ga", 0.6688, 0.8351, 0.6004], ["Ga", 0.4993, 0.9983, 0.5991], ["Ga", 0.6658, 0.3295, 0.6015], ["Ga", 0.8369, 0.6677, 0.6], ["Ga", 0.8294, 0.1636, 0.6003], ["N", 0.1668, 0.6663, 0.5862], ["N", 0.3328, 0.0012, 0.5866], ["N", 0.1665, 0.1711, 0.5879], ["N", 0.3328, 0.4976, 0.5878], ["N", 0.5015, 0.8326, 0.5864], ["N", 0.502, 0.334, 0.5866], ["N", 0.6692, 0.6684, 0.5871], ["N", 0.8319, 0.9999, 0.5858], ["N", 0.6651, 0.1651, 0.5857], ["N", 0.8322, 0.498, 0.587], ["N", 0.0013, 0.8363, 0.5863], ["N", 0.9962, 0.332, 0.5869], ["Ga", 0.167, 0.6665, 0.5448], ["Ga", 0.3333, 0.0004, 0.5447], ["Ga", 0.1665, 0.1677, 0.5456], ["Ga", 0.3331, 0.4992, 0.5457], ["Ga", 0.5003, 0.8329, 0.5448], ["Ga", 0.5007, 0.3336, 0.5451], ["Ga", 0.6668, 0.6669, 0.5451], ["Ga", 0.833, 0.9998, 0.5447], ["Ga", 0.6668, 0.1668, 0.5447], ["Ga", 0.8328, 0.4992, 0.5451], ["Ga", 0.0001, 0.8341, 0.5448], ["Ga", 0.9997, 0.3329, 0.545], ["N", 0.0, 0.5, 0.531], ["N", 0.1667, 0.8333, 0.531], ["N", 0.0, 0.0, 0.531], ["N", 0.1667, 0.3333, 0.531], ["N", 0.3333, 0.6667, 0.531], ["N", 0.3333, 0.1667, 0.531], ["N", 0.5, 0.5, 0.531], ["N", 0.6667, 0.8333, 0.531], ["N", 0.5, 0.0, 0.531], ["N", 0.6667, 0.3333, 0.531], ["N", 0.8333, 0.6667, 0.531], ["N", 0.8333, 0.1667, 0.531], ["Ga", 0.0, 0.5, 0.4891], ["Ga", 0.1667, 0.8333, 0.4891], ["Ga", 0.0, 0.0, 0.4891], ["Ga", 0.1667, 0.3333, 0.4891], ["Ga", 0.3333, 0.6667, 0.4891], ["Ga", 0.3333, 0.1667, 0.4891], ["Ga", 0.5, 0.5, 0.4891], ["Ga", 0.6667, 0.8333, 0.4891], ["Ga", 0.5, 0.0, 0.4891], ["Ga", 0.6667, 0.3333, 0.4891], ["Ga", 0.8333, 0.6667, 0.4891], ["Ga", 0.8333, 0.1667, 0.4891], ["N", 0.1667, 0.6667, 0.4754], ["N", 0.3333, 1.0, 0.4754], ["N", 0.1667, 0.1667, 0.4754], ["N", 0.3333, 0.5, 0.4754], ["N", 0.5, 0.8333, 0.4754], ["N", 0.5, 0.3333, 0.4754], ["N", 0.6667, 0.6667, 0.4754], ["N", 0.8333, 1.0, 0.4754], ["N", 0.6667, 0.1667, 0.4754], ["N", 0.8333, 0.5, 0.4754], ["N", 0.0, 0.8333, 0.4754], ["N", 1.0, 0.3333, 0.4754], ["Ga", 0.1667, 0.6667, 0.4336], ["Ga", 0.3333, 1.0, 0.4336], ["Ga", 0.1667, 0.1667, 0.4336], ["Ga", 0.3333, 0.5, 0.4336], ["Ga", 0.5, 0.8333, 0.4336], ["Ga", 0.5, 0.3333, 0.4336], ["Ga", 0.6667, 0.6667, 0.4336], ["Ga", 0.8333, 1.0, 0.4336], ["Ga", 0.6667, 0.1667, 0.4336], ["Ga", 0.8333, 0.5, 0.4336], ["Ga", 0.0, 0.8333, 0.4336], ["Ga", 1.0, 0.3333, 0.4336], ["N", 0.0, 0.5, 0.4199], ["N", 0.1667, 0.8333, 0.4199], ["N", 0.0, 0.0, 0.4199], ["N", 0.1667, 0.3333, 0.4199], ["N", 0.3333, 0.6667, 0.4199], ["N", 0.3333, 0.1667, 0.4199], ["N", 0.5, 0.5, 0.4199], ["N", 0.6667, 0.8333, 0.4199], ["N", 0.5, 0.0, 0.4199], ["N", 0.6667, 0.3333, 0.4199], ["N", 0.8333, 0.6667, 0.4199], ["N", 0.8333, 0.1667, 0.4199], ["Ga", 0.0, 0.5, 0.378], ["Ga", 0.1667, 0.8333, 0.378], ["Ga", 0.0, 0.0, 0.378], ["Ga", 0.1667, 0.3333, 0.378], ["Ga", 0.3333, 0.6667, 0.378], ["Ga", 0.3333, 0.1667, 0.378], ["Ga", 0.5, 0.5, 0.378], ["Ga", 0.6667, 0.8333, 0.378], ["Ga", 0.5, 0.0, 0.378], ["Ga", 0.6667, 0.3333, 0.378], ["Ga", 0.8333, 0.6667, 0.378], ["Ga", 0.8333, 0.1667, 0.378], ["N", 0.1667, 0.6667, 0.3643], ["N", 0.3333, 1.0, 0.3643], ["N", 0.1667, 0.1667, 0.3643], ["N", 0.3333, 0.5, 0.3643], ["N", 0.5, 0.8333, 0.3643], ["N", 0.5, 0.3333, 0.3643], ["N", 0.6667, 0.6667, 0.3643], ["N", 0.8333, 1.0, 0.3643], ["N", 0.6667, 0.1667, 0.3643], ["N", 0.8333, 0.5, 0.3643], ["N", 0.0, 0.8333, 0.3643], ["N", 1.0, 0.3333, 0.3643], ["H", 0.3333, 1.0, 0.3425], ["H", 0.1667, 0.1667, 0.3425], ["H", 0.3333, 0.5, 0.3425], ["H", 0.5, 0.8333, 0.3425], ["H", 0.6667, 0.6667, 0.3425], ["H", 0.6667, 0.1667, 0.3425], ["H", 0.8333, 0.5, 0.3425], ["H", 0.0, 0.8333, 0.3425], ["H", 1.0, 0.3333, 0.3425], ["Ga", 0.0078, 0.5021, 0.0038], ["Ga", 0.171, 0.8295, 0.9985], ["Ga", 1.0, 0.9996, 0.0011], ["Ga", 0.1678, 0.3332, 0.9983], ["Ga", 0.334, 0.665, 0.0019], ["Ga", 0.3316, 0.1642, 0.9989], ["Ga", 0.4973, 0.4949, 0.0023], ["Ga", 0.6679, 0.8381, 0.0], ["Ga", 0.5035, 0.0029, 0.9999], ["Ga", 0.6694, 0.3408, 0.9988], ["Ga", 0.8327, 0.669, 0.9997], ["Ga", 0.8363, 0.1736, 0.0002], ["N", 0.1714, 0.6707, 0.0158], ["N", 0.3346, 0.9989, 0.0126], ["N", 0.1671, 0.1656, 0.0135], ["N", 0.3315, 0.4964, 0.0145], ["N", 0.5024, 0.8361, 0.0136], ["N", 0.4987, 0.3269, 0.0141], ["N", 0.6652, 0.669, 0.0138], ["N", 0.8349, 0.0037, 0.0139], ["N", 0.6676, 0.1721, 0.0134], ["N", 0.8374, 0.505, 0.0138], ["N", 0.0037, 0.8329, 0.0125], ["N", 0.0034, 0.3308, 0.0147], ["Ga", 0.1676, 0.668, 0.0565], ["Ga", 0.3334, 0.9998, 0.0548], ["Ga", 0.1673, 0.1673, 0.0552], ["Ga", 0.3323, 0.4988, 0.0558], ["Ga", 0.5006, 0.8339, 0.0555], ["Ga", 0.4999, 0.3315, 0.0555], ["Ga", 0.6667, 0.6674, 0.0556], ["Ga", 0.8336, 0.0008, 0.0556], ["Ga", 0.6668, 0.1679, 0.0552], ["Ga", 0.8332, 0.5005, 0.0555], ["Ga", 0.0009, 0.8328, 0.055], ["Ga", 0.0008, 0.332, 0.0559], ["N", 0.0, 0.5, 0.0693], ["N", 0.1667, 0.8333, 0.0693], ["N", 0.0, 0.0, 0.0693], ["N", 0.1667, 0.3333, 0.0693], ["N", 0.3333, 0.6667, 0.0693], ["N", 0.3333, 0.1667, 0.0693], ["N", 0.5, 0.5, 0.0693], ["N", 0.6667, 0.8333, 0.0693], ["N", 0.5, 0.0, 0.0693], ["N", 0.6667, 0.3333, 0.0693], ["N", 0.8333, 0.6667, 0.0693], ["N", 0.8333, 0.1667, 0.0693], ["Ga", 0.0, 0.5, 0.1111], ["Ga", 0.1667, 0.8333, 0.1111], ["Ga", 0.0, 0.0, 0.1111], ["Ga", 0.1667, 0.3333, 0.1111], ["Ga", 0.3333, 0.6667, 0.1111], ["Ga", 0.3333, 0.1667, 0.1111], ["Ga", 0.5, 0.5, 0.1111], ["Ga", 0.6667, 0.8333, 0.1111], ["Ga", 0.5, 0.0, 0.1111], ["Ga", 0.6667, 0.3333, 0.1111], ["Ga", 0.8333, 0.6667, 0.1111], ["Ga", 0.8333, 0.1667, 0.1111], ["N", 0.1667, 0.6667, 0.1248], ["N", 0.3333, 1.0, 0.1248], ["N", 0.1667, 0.1667, 0.1248], ["N", 0.3333, 0.5, 0.1248], ["N", 0.5, 0.8333, 0.1248], ["N", 0.5, 0.3333, 0.1248], ["N", 0.6667, 0.6667, 0.1248], ["N", 0.8333, 1.0, 0.1248], ["N", 0.6667, 0.1667, 0.1248], ["N", 0.8333, 0.5, 0.1248], ["N", 0.0, 0.8333, 0.1248], ["N", 1.0, 0.3333, 0.1248], ["Ga", 0.1667, 0.6667, 0.1667], ["Ga", 0.3333, 1.0, 0.1667], ["Ga", 0.1667, 0.1667, 0.1667], ["Ga", 0.3333, 0.5, 0.1667], ["Ga", 0.5, 0.8333, 0.1667], ["Ga", 0.5, 0.3333, 0.1667], ["Ga", 0.6667, 0.6667, 0.1667], ["Ga", 0.8333, 1.0, 0.1667], ["Ga", 0.6667, 0.1667, 0.1667], ["Ga", 0.8333, 0.5, 0.1667], ["Ga", 0.0, 0.8333, 0.1667], ["Ga", 1.0, 0.3333, 0.1667], ["N", 0.0, 0.5, 0.1804], ["N", 0.1667, 0.8333, 0.1804], ["N", 0.0, 0.0, 0.1804], ["N", 0.1667, 0.3333, 0.1804], ["N", 0.3333, 0.6667, 0.1804], ["N", 0.3333, 0.1667, 0.1804], ["N", 0.5, 0.5, 0.1804], ["N", 0.6667, 0.8333, 0.1804], ["N", 0.5, 0.0, 0.1804], ["N", 0.6667, 0.3333, 0.1804], ["N", 0.8333, 0.6667, 0.1804], ["N", 0.8333, 0.1667, 0.1804], ["Ga", 0.0, 0.5, 0.2222], ["Ga", 0.1667, 0.8333, 0.2222], ["Ga", 0.0, 0.0, 0.2222], ["Ga", 0.1667, 0.3333, 0.2222], ["Ga", 0.3333, 0.6667, 0.2222], ["Ga", 0.3333, 0.1667, 0.2222], ["Ga", 0.5, 0.5, 0.2222], ["Ga", 0.6667, 0.8333, 0.2222], ["Ga", 0.5, 0.0, 0.2222], ["Ga", 0.6667, 0.3333, 0.2222], ["Ga", 0.8333, 0.6667, 0.2222], ["Ga", 0.8333, 0.1667, 0.2222], ["N", 0.1667, 0.6667, 0.2359], ["N", 0.3333, 1.0, 0.2359], ["N", 0.1667, 0.1667, 0.2359], ["N", 0.3333, 0.5, 0.2359], ["N", 0.5, 0.8333, 0.2359], ["N", 0.5, 0.3333, 0.2359], ["N", 0.6667, 0.6667, 0.2359], ["N", 0.8333, 1.0, 0.2359], ["N", 0.6667, 0.1667, 0.2359], ["N", 0.8333, 0.5, 0.2359], ["N", 0.0, 0.8333, 0.2359], ["N", 1.0, 0.3333, 0.2359], ["H", 0.3333, 1.0, 0.2578], ["H", 0.1667, 0.1667, 0.2578], ["H", 0.3333, 0.5, 0.2578], ["H", 0.5, 0.8333, 0.2578], ["H", 0.6667, 0.6667, 0.2578], ["H", 0.6667, 0.1667, 0.2578], ["H", 0.8333, 0.5, 0.2578], ["H", 0.0, 0.8333, 0.2578], ["H", 1.0, 0.3333, 0.2578], ["O", 0.1112, 0.2181, 0.7975], ["Al", 0.764, 0.4446, 0.8822], ["In", 0.8363, 0.4659, 0.7099], ["O", 0.737, 0.5563, 0.8072], ["O", 0.6994, 0.4017, 0.9607], ["O", 0.8075, 0.8251, 0.6901], ["O", 0.187, 0.042, 0.687], ["O", 0.8232, 0.8505, 0.9075], ["O", 0.0135, 0.5172, 0.6401], ["O", 0.7491, 0.659, 0.8591], ["O", 0.6898, 0.4904, 0.6887], ["O", 0.9918, 0.9948, 0.9603], ["O", 0.4264, 0.1401, 0.7419], ["O", 0.5946, 0.7597, 0.8767], ["O", 0.4922, 0.4636, 0.9641], ["O", 0.4, 0.7078, 0.791], ["In", 0.9613, 0.968, 0.7795], ["O", 0.8605, 0.0506, 0.8667], ["O", 0.3769, 0.012, 0.8957], ["Al", 0.0617, 0.4259, 0.6657], ["In", 0.0347, 0.0108, 0.867], ["O", 0.5239, 0.1486, 0.6837], ["O", 0.58, 0.2528, 0.7906], ["Al", 0.6868, 0.1855, 0.7776], ["O", 0.1355, 0.2256, 0.8545], ["Al", 0.8418, 0.207, 0.8843], ["In", 0.8763, 0.1666, 0.7187], ["O", 0.5068, 0.6593, 0.6938], ["O", 0.7241, 0.5315, 0.9085], ["O", 0.6381, 0.7041, 0.7653], ["O", 0.6836, 0.8394, 0.6412], ["Al", 0.6956, 0.6723, 0.8943], ["O", 0.6704, 0.0107, 0.6837], ["Al", 0.2009, 0.6883, 0.7043], ["O", 0.1294, 0.8694, 0.7292], ["O", 0.8594, 0.3027, 0.7912], ["Al", 0.9988, 0.4038, 0.7663], ["Al", 0.2997, 0.601, 0.7616], ["O", 0.3286, 0.1145, 0.8397], ["O", 0.8658, 0.6709, 0.6395], ["Al", 0.7294, 0.6128, 0.7712], ["O", 0.126, 0.3376, 0.6426], ["O", 0.1028, 0.8693, 0.8703], ["O", 0.4544, 0.4765, 0.8393], ["Al", 0.2878, 0.9663, 0.8637], ["O", 0.8099, 0.0025, 0.7978], ["In", 0.0041, 0.9488, 0.7106], ["O", 0.0375, 0.2895, 0.7477], ["Al", 0.6536, 0.5294, 0.944], ["O", 0.8608, 0.9746, 0.7387], ["In", 0.5112, 0.3306, 0.6673], ["O", 0.1976, 0.8071, 0.9592], ["In", 0.4083, 0.0386, 0.8075], ["O", 0.5823, 0.6281, 0.9242], ["O", 0.3383, 0.6643, 0.6396], ["O", 0.5843, 0.0296, 0.7964], ["O", 0.7155, 0.1849, 0.7404], ["Al", 0.83, 0.0064, 0.659], ["O", 0.1424, 0.1044, 0.7496], ["Al", 0.7284, 0.9208, 0.8878], ["O", 0.5389, 0.4989, 0.6395], ["O", 0.6515, 0.4606, 0.7501], ["In", 0.0857, 0.5343, 0.8846], ["O", 0.016, 0.5866, 0.9204], ["In", 0.8199, 0.4144, 0.8228], ["Al", 0.1481, 0.1436, 0.9457], ["O", 0.8166, 0.1914, 0.9609], ["O", 0.0453, 0.4966, 0.9664], ["O", 0.7031, 0.8932, 0.9601], ["In", 0.0726, 0.7233, 0.7632], ["In", 0.2965, 0.2753, 0.8229], ["O", 0.9652, 0.1087, 0.6867], ["Al", 0.5074, 0.3055, 0.7622], ["O", 0.801, 0.6922, 0.9608], ["O", 0.6532, 0.381, 0.852], ["O", 0.3626, 0.3103, 0.7784], ["O", 0.9883, 0.9276, 0.824], ["Al", 0.3437, 0.4986, 0.7022], ["O", 0.7963, 0.1343, 0.6393], ["Al", 0.6285, 0.516, 0.8376], ["In", 0.9366, 0.174, 0.8232], ["In", 0.3146, 0.9891, 0.6639], ["O", 0.2679, 0.6243, 0.9118], ["O", 0.0179, 0.3178, 0.8973], ["O", 0.3291, 0.8704, 0.8387], ["In", 0.3426, 0.9869, 0.9368], ["O", 0.9239, 0.5449, 0.8612], ["In", 0.3682, 0.5209, 0.9379], ["Al", 0.6827, 0.0352, 0.9456], ["O", 0.2182, 0.5515, 0.8514], ["Al", 0.247, 0.0232, 0.748], ["O", 0.2872, 0.1193, 0.9595], ["O", 0.7771, 0.3125, 0.9006], ["Al", 0.1718, 0.6405, 0.9433], ["O", 0.5468, 0.8782, 0.7408], ["O", 0.3232, 0.4163, 0.8982], ["O", 0.4938, 0.9906, 0.6391], ["Al", 0.155, 0.2839, 0.8905], ["O", 0.313, 0.4719, 0.7409], ["O", 0.033, 0.6487, 0.6899], ["In", 0.6952, 0.6565, 0.6636], ["O", 0.942, 0.5072, 0.7485], ["O", 0.7166, 0.0472, 0.9085], ["O", 0.9802, 0.0192, 0.639], ["Al", 0.0141, 0.6702, 0.6531], ["Al", 0.6476, 0.1374, 0.6569], ["O", 0.2383, 0.9346, 0.7805], ["O", 0.3346, 0.1724, 0.64], ["Al", 0.8315, 0.8539, 0.9456], ["In", 0.2338, 0.6756, 0.8173], ["O", 0.3404, 0.3519, 0.687], ["In", 0.606, 0.8622, 0.7837], ["O", 0.0319, 0.6434, 0.8079], ["O", 0.5218, 0.0122, 0.9594], ["O", 0.1584, 0.8232, 0.6392], ["In", 0.3995, 0.5895, 0.8708], ["O", 0.6546, 0.2901, 0.6399], ["O", 0.2288, 0.6855, 0.7412], ["O", 0.9103, 0.3397, 0.6899], ["O", 0.1847, 0.3092, 0.9593], ["O", 0.8513, 0.2666, 0.8481], ["In", 0.8685, 0.3943, 0.9405], ["In", 0.6653, 0.7967, 0.7237], ["In", 0.9547, 0.7347, 0.8373], ["In", 0.491, 0.8099, 0.6638], ["O", 0.3485, 0.8489, 0.6915], ["O", 0.9023, 0.7569, 0.7672], ["O", 0.1548, 0.5018, 0.7851], ["O", 0.3236, 0.6487, 0.9635], ["In", 0.5246, 0.0295, 0.7191], ["Al", 0.1945, 0.2845, 0.7612], ["O", 0.1214, 0.1296, 0.9087], ["In", 0.1638, 0.1878, 0.6631], ["O", 0.2045, 0.5328, 0.6907]]}, "structure_after_r2scan": {"lattice_angstrom": [[9.567, 5.524, 0.0], [-9.567, 5.524, 0.0], [0.0, 0.0, 46.744]], "sites_fractional": [["Ga", 0.0018, 0.4995, 0.5997], ["Ga", 0.1681, 0.833, 0.5989], ["Ga", 0.9984, 0.0004, 0.6004], ["Ga", 0.1633, 0.3367, 0.6021], ["Ga", 0.3355, 0.6664, 0.6011], ["Ga", 0.3363, 0.1697, 0.5996], ["Ga", 0.5038, 0.4995, 0.601], ["Ga", 0.6695, 0.8343, 0.6002], ["Ga", 0.5005, 0.9975, 0.5989], ["Ga", 0.6673, 0.3286, 0.6013], ["Ga", 0.8378, 0.667, 0.5998], ["Ga", 0.8305, 0.1623, 0.6001], ["N", 0.1682, 0.6658, 0.586], ["N", 0.3342, 0.0008, 0.5865], ["N", 0.1675, 0.1704, 0.5877], ["N", 0.3343, 0.497, 0.5876], ["N", 0.5025, 0.8321, 0.5863], ["N", 0.5037, 0.3335, 0.5865], ["N", 0.6703, 0.6678, 0.587], ["N", 0.8329, 0.999, 0.5856], ["N", 0.6663, 0.1641, 0.5857], ["N", 0.8334, 0.4975, 0.587], ["N", 0.0021, 0.8356, 0.5862], ["N", 0.9972, 0.3314, 0.5869], ["Ga", 0.1672, 0.6665, 0.5447], ["Ga", 0.3336, 0.0003, 0.5446], ["Ga", 0.1667, 0.1677, 0.5455], ["Ga", 0.3333, 0.4992, 0.5456], ["Ga", 0.5005, 0.8329, 0.5448], ["Ga", 0.501, 0.3337, 0.545], ["Ga", 0.6671, 0.667, 0.5451], ["Ga", 0.833, 0.9998, 0.5445], ["Ga", 0.6668, 0.1667, 0.5446], ["Ga", 0.833, 0.4992, 0.5451], ["Ga", 0.0001, 0.834, 0.5447], ["Ga", 0.9997, 0.3329, 0.545], ["N", 0.0, 0.5, 0.531], ["N", 0.1667, 0.8333, 0.531], ["N", 0.0, 0.0, 0.531], ["N", 0.1667, 0.3333, 0.531], ["N", 0.3333, 0.6667, 0.531], ["N", 0.3333, 0.1667, 0.531], ["N", 0.5, 0.5, 0.531], ["N", 0.6667, 0.8333, 0.531], ["N", 0.5, 0.0, 0.531], ["N", 0.6667, 0.3333, 0.531], ["N", 0.8333, 0.6667, 0.531], ["N", 0.8333, 0.1667, 0.531], ["Ga", 0.0, 0.5, 0.4891], ["Ga", 0.1667, 0.8333, 0.4891], ["Ga", 0.0, 0.0, 0.4891], ["Ga", 0.1667, 0.3333, 0.4891], ["Ga", 0.3333, 0.6667, 0.4891], ["Ga", 0.3333, 0.1667, 0.4891], ["Ga", 0.5, 0.5, 0.4891], ["Ga", 0.6667, 0.8333, 0.4891], ["Ga", 0.5, 0.0, 0.4891], ["Ga", 0.6667, 0.3333, 0.4891], ["Ga", 0.8333, 0.6667, 0.4891], ["Ga", 0.8333, 0.1667, 0.4891], ["N", 0.1667, 0.6667, 0.4754], ["N", 0.3333, 1.0, 0.4754], ["N", 0.1667, 0.1667, 0.4754], ["N", 0.3333, 0.5, 0.4754], ["N", 0.5, 0.8333, 0.4754], ["N", 0.5, 0.3333, 0.4754], ["N", 0.6667, 0.6667, 0.4754], ["N", 0.8333, 1.0, 0.4754], ["N", 0.6667, 0.1667, 0.4754], ["N", 0.8333, 0.5, 0.4754], ["N", 0.0, 0.8333, 0.4754], ["N", 1.0, 0.3333, 0.4754], ["Ga", 0.1667, 0.6667, 0.4336], ["Ga", 0.3333, 1.0, 0.4336], ["Ga", 0.1667, 0.1667, 0.4336], ["Ga", 0.3333, 0.5, 0.4336], ["Ga", 0.5, 0.8333, 0.4336], ["Ga", 0.5, 0.3333, 0.4336], ["Ga", 0.6667, 0.6667, 0.4336], ["Ga", 0.8333, 1.0, 0.4336], ["Ga", 0.6667, 0.1667, 0.4336], ["Ga", 0.8333, 0.5, 0.4336], ["Ga", 0.0, 0.8333, 0.4336], ["Ga", 1.0, 0.3333, 0.4336], ["N", 0.0, 0.5, 0.4199], ["N", 0.1667, 0.8333, 0.4199], ["N", 0.0, 0.0, 0.4199], ["N", 0.1667, 0.3333, 0.4199], ["N", 0.3333, 0.6667, 0.4199], ["N", 0.3333, 0.1667, 0.4199], ["N", 0.5, 0.5, 0.4199], ["N", 0.6667, 0.8333, 0.4199], ["N", 0.5, 0.0, 0.4199], ["N", 0.6667, 0.3333, 0.4199], ["N", 0.8333, 0.6667, 0.4199], ["N", 0.8333, 0.1667, 0.4199], ["Ga", 0.0, 0.5, 0.378], ["Ga", 0.1667, 0.8333, 0.378], ["Ga", 0.0, 0.0, 0.378], ["Ga", 0.1667, 0.3333, 0.378], ["Ga", 0.3333, 0.6667, 0.378], ["Ga", 0.3333, 0.1667, 0.378], ["Ga", 0.5, 0.5, 0.378], ["Ga", 0.6667, 0.8333, 0.378], ["Ga", 0.5, 0.0, 0.378], ["Ga", 0.6667, 0.3333, 0.378], ["Ga", 0.8333, 0.6667, 0.378], ["Ga", 0.8333, 0.1667, 0.378], ["N", 0.1667, 0.6667, 0.3643], ["N", 0.3333, 1.0, 0.3643], ["N", 0.1667, 0.1667, 0.3643], ["N", 0.3333, 0.5, 0.3643], ["N", 0.5, 0.8333, 0.3643], ["N", 0.5, 0.3333, 0.3643], ["N", 0.6667, 0.6667, 0.3643], ["N", 0.8333, 1.0, 0.3643], ["N", 0.6667, 0.1667, 0.3643], ["N", 0.8333, 0.5, 0.3643], ["N", 0.0, 0.8333, 0.3643], ["N", 1.0, 0.3333, 0.3643], ["H", 0.3333, 1.0, 0.3425], ["H", 0.1667, 0.1667, 0.3425], ["H", 0.3333, 0.5, 0.3425], ["H", 0.5, 0.8333, 0.3425], ["H", 0.6667, 0.6667, 0.3425], ["H", 0.6667, 0.1667, 0.3425], ["H", 0.8333, 0.5, 0.3425], ["H", 0.0, 0.8333, 0.3425], ["H", 1.0, 0.3333, 0.3425], ["Ga", 0.005, 0.5022, 0.0032], ["Ga", 0.1681, 0.8289, 0.9983], ["Ga", 0.9977, 0.9997, 0.001], ["Ga", 0.1654, 0.3327, 0.9984], ["Ga", 0.3313, 0.6651, 0.0013], ["Ga", 0.3289, 0.1643, 0.9985], ["Ga", 0.495, 0.4954, 0.0022], ["Ga", 0.6655, 0.8389, 1.0], ["Ga", 0.5006, 0.0035, 0.9997], ["Ga", 0.6666, 0.3415, 0.9986], ["Ga", 0.8295, 0.6693, 0.9992], ["Ga", 0.834, 0.1743, 0.9997], ["N", 0.1691, 0.6703, 0.0155], ["N", 0.3318, 0.999, 0.0124], ["N", 0.165, 0.1655, 0.0134], ["N", 0.3293, 0.4969, 0.0144], ["N", 0.4997, 0.8363, 0.0133], ["N", 0.4963, 0.3271, 0.0139], ["N", 0.6631, 0.6698, 0.0137], ["N", 0.833, 0.0045, 0.0137], ["N", 0.6656, 0.1726, 0.0132], ["N", 0.8351, 0.5056, 0.0135], ["N", 0.001, 0.8326, 0.0122], ["N", 0.0012, 0.3314, 0.0145], ["Ga", 0.1673, 0.6679, 0.0563], ["Ga", 0.333, 0.9999, 0.0548], ["Ga", 0.167, 0.1672, 0.0552], ["Ga", 0.332, 0.499, 0.0557], ["Ga", 0.5002, 0.8339, 0.0554], ["Ga", 0.4995, 0.3314, 0.0555], ["Ga", 0.6664, 0.6675, 0.0555], ["Ga", 0.8334, 0.001, 0.0555], ["Ga", 0.6665, 0.1679, 0.0551], ["Ga", 0.833, 0.5008, 0.0554], ["Ga", 0.0005, 0.8327, 0.0549], ["Ga", 0.0006, 0.3322, 0.0558], ["N", 0.0, 0.5, 0.0693], ["N", 0.1667, 0.8333, 0.0693], ["N", 0.0, 0.0, 0.0693], ["N", 0.1667, 0.3333, 0.0693], ["N", 0.3333, 0.6667, 0.0693], ["N", 0.3333, 0.1667, 0.0693], ["N", 0.5, 0.5, 0.0693], ["N", 0.6667, 0.8333, 0.0693], ["N", 0.5, 0.0, 0.0693], ["N", 0.6667, 0.3333, 0.0693], ["N", 0.8333, 0.6667, 0.0693], ["N", 0.8333, 0.1667, 0.0693], ["Ga", 0.0, 0.5, 0.1111], ["Ga", 0.1667, 0.8333, 0.1111], ["Ga", 0.0, 0.0, 0.1111], ["Ga", 0.1667, 0.3333, 0.1111], ["Ga", 0.3333, 0.6667, 0.1111], ["Ga", 0.3333, 0.1667, 0.1111], ["Ga", 0.5, 0.5, 0.1111], ["Ga", 0.6667, 0.8333, 0.1111], ["Ga", 0.5, 0.0, 0.1111], ["Ga", 0.6667, 0.3333, 0.1111], ["Ga", 0.8333, 0.6667, 0.1111], ["Ga", 0.8333, 0.1667, 0.1111], ["N", 0.1667, 0.6667, 0.1248], ["N", 0.3333, 1.0, 0.1248], ["N", 0.1667, 0.1667, 0.1248], ["N", 0.3333, 0.5, 0.1248], ["N", 0.5, 0.8333, 0.1248], ["N", 0.5, 0.3333, 0.1248], ["N", 0.6667, 0.6667, 0.1248], ["N", 0.8333, 1.0, 0.1248], ["N", 0.6667, 0.1667, 0.1248], ["N", 0.8333, 0.5, 0.1248], ["N", 0.0, 0.8333, 0.1248], ["N", 1.0, 0.3333, 0.1248], ["Ga", 0.1667, 0.6667, 0.1667], ["Ga", 0.3333, 1.0, 0.1667], ["Ga", 0.1667, 0.1667, 0.1667], ["Ga", 0.3333, 0.5, 0.1667], ["Ga", 0.5, 0.8333, 0.1667], ["Ga", 0.5, 0.3333, 0.1667], ["Ga", 0.6667, 0.6667, 0.1667], ["Ga", 0.8333, 1.0, 0.1667], ["Ga", 0.6667, 0.1667, 0.1667], ["Ga", 0.8333, 0.5, 0.1667], ["Ga", 0.0, 0.8333, 0.1667], ["Ga", 1.0, 0.3333, 0.1667], ["N", 0.0, 0.5, 0.1804], ["N", 0.1667, 0.8333, 0.1804], ["N", 0.0, 0.0, 0.1804], ["N", 0.1667, 0.3333, 0.1804], ["N", 0.3333, 0.6667, 0.1804], ["N", 0.3333, 0.1667, 0.1804], ["N", 0.5, 0.5, 0.1804], ["N", 0.6667, 0.8333, 0.1804], ["N", 0.5, 0.0, 0.1804], ["N", 0.6667, 0.3333, 0.1804], ["N", 0.8333, 0.6667, 0.1804], ["N", 0.8333, 0.1667, 0.1804], ["Ga", 0.0, 0.5, 0.2222], ["Ga", 0.1667, 0.8333, 0.2222], ["Ga", 0.0, 0.0, 0.2222], ["Ga", 0.1667, 0.3333, 0.2222], ["Ga", 0.3333, 0.6667, 0.2222], ["Ga", 0.3333, 0.1667, 0.2222], ["Ga", 0.5, 0.5, 0.2222], ["Ga", 0.6667, 0.8333, 0.2222], ["Ga", 0.5, 0.0, 0.2222], ["Ga", 0.6667, 0.3333, 0.2222], ["Ga", 0.8333, 0.6667, 0.2222], ["Ga", 0.8333, 0.1667, 0.2222], ["N", 0.1667, 0.6667, 0.2359], ["N", 0.3333, 1.0, 0.2359], ["N", 0.1667, 0.1667, 0.2359], ["N", 0.3333, 0.5, 0.2359], ["N", 0.5, 0.8333, 0.2359], ["N", 0.5, 0.3333, 0.2359], ["N", 0.6667, 0.6667, 0.2359], ["N", 0.8333, 1.0, 0.2359], ["N", 0.6667, 0.1667, 0.2359], ["N", 0.8333, 0.5, 0.2359], ["N", 0.0, 0.8333, 0.2359], ["N", 1.0, 0.3333, 0.2359], ["H", 0.3333, 1.0, 0.2578], ["H", 0.1667, 0.1667, 0.2578], ["H", 0.3333, 0.5, 0.2578], ["H", 0.5, 0.8333, 0.2578], ["H", 0.6667, 0.6667, 0.2578], ["H", 0.6667, 0.1667, 0.2578], ["H", 0.8333, 0.5, 0.2578], ["H", 0.0, 0.8333, 0.2578], ["H", 1.0, 0.3333, 0.2578], ["O", 0.1009, 0.2134, 0.7969], ["Al", 0.7503, 0.4456, 0.8815], ["In", 0.8416, 0.4672, 0.7086], ["O", 0.7256, 0.5607, 0.8076], ["O", 0.692, 0.4024, 0.9604], ["O", 0.8091, 0.8321, 0.6888], ["O", 0.1867, 0.0394, 0.6858], ["O", 0.8103, 0.8504, 0.9074], ["O", 0.0177, 0.5194, 0.6398], ["O", 0.7366, 0.661, 0.8591], ["O", 0.6931, 0.4917, 0.6883], ["O", 0.9863, 0.9943, 0.9601], ["O", 0.4273, 0.1437, 0.7433], ["O", 0.5807, 0.7601, 0.877], ["O", 0.4851, 0.4628, 0.9641], ["O", 0.3938, 0.7073, 0.7911], ["In", 0.9546, 0.9709, 0.7791], ["O", 0.8462, 0.0478, 0.8663], ["O", 0.3602, 0.0059, 0.8953], ["Al", 0.0662, 0.4272, 0.6651], ["In", 0.0164, 0.0031, 0.8662], ["O", 0.5254, 0.1486, 0.6836], ["O", 0.5902, 0.2637, 0.7916], ["Al", 0.6852, 0.1844, 0.7765], ["O", 0.1203, 0.2197, 0.854], ["Al", 0.8249, 0.2045, 0.8835], ["In", 0.876, 0.1676, 0.7179], ["O", 0.508, 0.659, 0.6939], ["O", 0.7181, 0.5355, 0.9084], ["O", 0.6326, 0.7076, 0.7644], ["O", 0.6841, 0.8386, 0.6409], ["Al", 0.6831, 0.6729, 0.8941], ["O", 0.6749, 0.0126, 0.6839], ["Al", 0.2033, 0.6877, 0.7041], ["O", 0.1303, 0.8748, 0.7292], ["O", 0.8556, 0.3026, 0.791], ["Al", 0.9941, 0.4048, 0.7662], ["Al", 0.2952, 0.5993, 0.7618], ["O", 0.3161, 0.1111, 0.8394], ["O", 0.868, 0.6712, 0.6393], ["Al", 0.7228, 0.6164, 0.7711], ["O", 0.1293, 0.3384, 0.6421], ["O", 0.0873, 0.8634, 0.8688], ["O", 0.4391, 0.4798, 0.8395], ["Al", 0.2721, 0.9612, 0.8631], ["O", 0.8009, 0.0097, 0.7955], ["In", 0.0062, 0.953, 0.7101], ["O", 0.034, 0.2922, 0.7471], ["Al", 0.645, 0.5295, 0.9436], ["O", 0.8605, 0.9769, 0.7379], ["In", 0.5142, 0.3311, 0.6669], ["O", 0.1907, 0.8056, 0.9588], ["In", 0.3992, 0.0362, 0.8078], ["O", 0.5656, 0.6206, 0.9232], ["O", 0.342, 0.6636, 0.6392], ["O", 0.5699, 0.0279, 0.7937], ["O", 0.7157, 0.1889, 0.7395], ["Al", 0.8325, 0.004, 0.6591], ["O", 0.142, 0.1105, 0.7482], ["Al", 0.7147, 0.9206, 0.8878], ["O", 0.5426, 0.499, 0.6392], ["O", 0.6437, 0.4638, 0.7506], ["In", 0.0708, 0.5345, 0.8833], ["O", 0.0068, 0.5879, 0.9196], ["In", 0.7824, 0.3942, 0.8218], ["Al", 0.1412, 0.1421, 0.9451], ["O", 0.8106, 0.192, 0.9604], ["O", 0.036, 0.4965, 0.9654], ["O", 0.6977, 0.8949, 0.9599], ["In", 0.0682, 0.7261, 0.7625], ["In", 0.2858, 0.2755, 0.8236], ["O", 0.9697, 0.1121, 0.6863], ["Al", 0.5058, 0.3093, 0.7635], ["O", 0.792, 0.6932, 0.9604], ["O", 0.6313, 0.3815, 0.8526], ["O", 0.3572, 0.3074, 0.7796], ["O", 0.9664, 0.9207, 0.8235], ["Al", 0.3457, 0.4979, 0.7025], ["O", 0.7974, 0.1314, 0.639], ["Al", 0.6134, 0.5204, 0.8378], ["In", 0.9251, 0.1738, 0.8227], ["In", 0.3171, 0.989, 0.6635], ["O", 0.2573, 0.6232, 0.9107], ["O", 0.0027, 0.3161, 0.8954], ["O", 0.3198, 0.8686, 0.8386], ["In", 0.3347, 0.9853, 0.9365], ["O", 0.9058, 0.5367, 0.859], ["In", 0.3543, 0.5121, 0.9381], ["Al", 0.6754, 0.036, 0.9455], ["O", 0.2046, 0.5485, 0.8511], ["Al", 0.2457, 0.0288, 0.7484], ["O", 0.2814, 0.1195, 0.959], ["O", 0.7642, 0.3134, 0.8999], ["Al", 0.1636, 0.6396, 0.9425], ["O", 0.5442, 0.8797, 0.7399], ["O", 0.3066, 0.4104, 0.8981], ["O", 0.4967, 0.9903, 0.639], ["Al", 0.1388, 0.279, 0.89], ["O", 0.3102, 0.4701, 0.7411], ["O", 0.0365, 0.6509, 0.6897], ["In", 0.6972, 0.6575, 0.6634], ["O", 0.9397, 0.5086, 0.7478], ["O", 0.7037, 0.0479, 0.9083], ["O", 0.982, 0.019, 0.6386], ["Al", 0.0171, 0.6718, 0.6529], ["Al", 0.6512, 0.137, 0.6568], ["O", 0.2308, 0.9389, 0.7807], ["O", 0.3382, 0.1733, 0.6396], ["Al", 0.826, 0.8559, 0.9454], ["In", 0.2247, 0.6735, 0.8169], ["O", 0.3427, 0.3524, 0.6867], ["In", 0.5972, 0.8613, 0.7833], ["O", 0.0296, 0.6501, 0.8063], ["O", 0.5147, 0.0126, 0.9591], ["O", 0.1614, 0.8234, 0.6387], ["In", 0.3833, 0.5908, 0.8726], ["O", 0.657, 0.2891, 0.6398], ["O", 0.2263, 0.6848, 0.7411], ["O", 0.9128, 0.3407, 0.6887], ["O", 0.1775, 0.3071, 0.9591], ["O", 0.8217, 0.2522, 0.8469], ["In", 0.859, 0.3949, 0.9396], ["In", 0.6663, 0.8019, 0.7231], ["In", 0.9388, 0.7275, 0.8353], ["In", 0.4924, 0.8094, 0.6638], ["O", 0.3497, 0.848, 0.6912], ["O", 0.8962, 0.7587, 0.7665], ["O", 0.1504, 0.4994, 0.785], ["O", 0.3143, 0.6451, 0.9629], ["In", 0.5225, 0.0318, 0.7192], ["Al", 0.1894, 0.2853, 0.7613], ["O", 0.107, 0.1261, 0.9084], ["In", 0.1668, 0.1884, 0.6626], ["O", 0.207, 0.5327, 0.6905]]}, "definitions": "The barrier for holes is the channel's valence edge less the insulator's, and that for electrons is the insulator's conduction edge less the channel's. By our own rule, the glass's valence edge passes over one filled level for every 20 anions, which in oxides usually puts it 0.2 to 0.7 eV under the highest, and with nitrogen can put it further. Its conduction edge passes over up to as many empty levels that are spread over fewer than ten atoms.", "run_times": ["r²SCAN and HSE06 on the channel's crystal (4 atoms): 11 s on 16 vCPUs (Intel Xeon).", "melt, quench and vibrations of the glass with PET-MAD, 6 runs (120 atoms): 2,174 to 2,295 s each on 4 vCPUs (AMD EPYC).", "r²SCAN relaxation of the glass in the DFT code, 6 runs (120 atoms): 170 to 419 s each on 16 vCPUs (AMD EPYC).", "levels of the glass in the DFT code, once with HSE06 and twice with dielectric-dependent PBE0, 6 runs (120 atoms): 229 to 1,164 s each on 16 vCPUs (AMD EPYC, Intel Xeon).", "melt and quench of the insulator on the channel with PET-MAD, 10 runs (302 atoms): 689 to 1,858 s each on 16 vCPUs (AMD EPYC, Intel Xeon).", "r²SCAN relaxation of the stack in the DFT code, 10 runs (392 atoms): 281 to 630 s each on 16 vCPUs (AMD EPYC, Intel Xeon)."]}